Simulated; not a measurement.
{"formula": "CsCdVBr6", "space_group": "C2", "property": "band gap", "method": {"name": "HSE06, without phonons or spin–orbit coupling", "program": "dft", "known_error": "In our tests on 44 magnetic insulators of 3d metals, HSE06 missed the measured gap, mostly an edge of absorption, by 0.7 eV on average, and was usually too wide."}, "notes": ["Whether the gap is direct is judged in the zone of the magnetic cell, which is twice as large as the crystal's primitive cell and folds its bands.", "Excitations within a partly filled d shell can absorb light far below this gap.", "The remaining notes are on the crystal's structure and ground state.", "The crystal's structure is within 0.1 Å of space group P312.", "r²SCAN+U+rVV10 can choose the wrong magnetic order, or give one to a crystal that really has none.", "With a U, an order of the d orbitals can distort a crystal far more than it really does."], "caution": "The crystal's structure or ground state is in some doubt; see the notes after the results.", "structure": {"cell": {"a": 6.863, "b": 11.933, "c": 8.038, "beta": 90.23}, "sites": [["Cs", "2a", 0, 0, 0], ["Cd", "2b", 0, 0.3331, 0.5], ["V", "2b", 0, 0.6671, 0.5], ["Br", "4c", 0.1272, 0.5105, 0.6907], ["Br", "4c", 0.1647, 0.81, 0.6884], ["Br", "4c", 0.197, 0.1757, 0.6859]], "relaxed_in": "r²SCAN+U+rVV10 (U = 1 eV on V)", "starting_structure": "a calculated one from the Alexandria database"}, "values": {"band_gap_eV": 2.75, "gap_type": "indirect", "least_direct_gap_eV": 2.79, "sizes_of_the_largest_moments_within_atomic_spheres_μB": {"V": 1.84}}, "ground_state": {"method": "r²SCAN+U+rVV10", "program": "dft", "energy_above_hull_meV_per_atom": 63, "band_gap_eV": 1.51, "magnetic_order": "antiferromagnetic"}, "notes_on_the_results": {"notes": ["The remaining notes are on the crystal's structure and ground state.", "The crystal's relaxation began in space group P312 with 9 atoms in the primitive cell, and didn't keep that symmetry."]}, "run_times": {"this_property": ["HSE06 single point with band energies (18 atoms, 12 k-points, bands at 7 k-points, spin-polarised): 3.4 min on 32 vCPUs (Intel Xeon)."]}}